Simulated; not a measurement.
{"material": "R32 Ni₃S₂(01-12) on Pm-3m YbPd(110)", "family": "joints between two conductors", "design": {"substrate": "YbPd", "film": "Ni3S2", "fit": 1}, "method": "One abrupt interface between two stoichiometric slabs in vacuum, at 0 K, with the film strained to the substrate. Indices are on the axes of each space group's standard setting. Each crystal was relaxed beforehand in r²SCAN+rVV10 in VASP. The learned potential PET-MAD ranked its faces and endings, and with D3 chose the arrangement, and but for magnetic metals and some other magnets set the film's thinning and inner displacements and each slab's far face, which DFT holds as they are. r²SCAN+rVV10 in our DFT code (PAW, 480 eV, dipole correction) relaxed up to 6 Å on each side of the interface, and the same atoms of each slab alone, for up to three pairs of endings. The values are those of the pair with the highest work of separation less the cost of its two cuts, which is the potential's less what the bare slabs gain in DFT.", "check_against_measurements": {"summary": "The works were compared with published values for 30 pairs. The 6 pairs of solid elements, whose values rest on estimated surface energies, were 0.27 J/m² off (root mean square), but the 24 of a metal on a carbide, nitride or boride, mostly measured as liquid drops and then raised by 28% (the median by which the solid metals' calculated surface energies exceed their liquids' measured surface tensions), were 1.3 J/m² too high on average, and their differences hardly beat predicting none (1.15 against 1.26 J/m²). The work functions of 41 faces, nearly all of elements, were 0.31 eV off, and 0.11 eV too low on average. Works between other compounds, and the distance, are unchecked. About a fifth of the library was added after this comparison: most of its magnets, ordered alloys and semimetals, every crystal of over 24 atoms, and those with Pr, Nd or a noble gas.", "properties": {"work of separation": {"bar": "missed, with an error in a change of 1.18 J/m², against a bar of 0.45 and 1.44 for predicting no change", "least_change_taken_as_resolved": "1.45 J/m²"}, "contact potential": {"bar": "missed, with an error in a change of 0.41 eV, against a bar of 0.30 and 0.82 for predicting no change", "least_change_taken_as_resolved": "0.45 eV"}}}, "warnings": ["Nothing tests how far the two crystals would react in time, or whether this interface could be grown. Other faces, endings or oxygen contents can give very different values."], "caution": "Some of these results are doubtful; see the notes after them.", "substrate": {"formula": "YbPd", "space_group": "Pm-3m", "lattice_lengths_A": [3.39, 3.39, 3.39], "face": "(110)", "cells_in_the_ending": 1, "outer_planes_before_relaxing": "YbPd, YbPd at 2.4 Å", "on_the_relaxed_bare_face": "each element's outermost atom lies at a depth of 0.0 Å for Yb and 0.3 Å for Pd", "bare_work_function_eV": 3.29}, "film": {"formula": "Ni3S2", "space_group": "R32", "lattice_lengths_A": [5.659, 5.659, 7.032], "face": "(01-12)", "cells_in_the_ending": 1, "outer_planes_before_relaxing": "Ni, S₂ at 0.7 Å, Ni at 1.4 Å, Ni at 2.1 Å", "on_the_relaxed_bare_face": "each element's outermost atom lies at a depth of 0.0 Å for S and 0.5 Å for Ni", "note": "The lattice lengths are the unstrained crystal's, and the bare levels the strained film's.", "bare_work_function_eV": 5.36}, "fit": "2 cells of Ni₃S₂(01-12) on 3 of YbPd(110), with [2-1-10] along [1-11], in 48.8 Å² and 80 atoms; the film is strained by +3.8% and +3.2% in the plane and −3.1% along its normal", "values": {"work_of_separation_J_per_m2": 2.49, "shortest_distance_across_A": 2.39, "contact_potential_eV": 2.07}, "standard_errors": {}, "definitions": {"work_of_separation_J_per_m2": "The energy to part the interface into two relaxed slabs, with the film still strained.", "shortest_distance_across_A": "The shortest distance between an atom of the substrate and one of the film.", "contact_potential_eV": "The film's work function less the substrate's, on the bare faces that join."}, "search": ["the learned potential PET-MAD, with D3's dispersion, relaxed 48 placings of 3 pairs of endings, and has a work of separation of 2.31 J/m² for this one", "YbPd ends, before relaxing and in one cell of its face, in YbPd, YbPd at 2.4 Å", "Ni₃S₂ ends, before relaxing and in one cell of its face, in Ni, S₂ at 0.7 Å, Ni at 1.4 Å, Ni at 2.1 Å", "Ni₃S₂ is chiral, and the search may have laid it in either hand", "the potential has no spin, and was given Ca in place of Yb"], "other_endings": ["in the same DFT with Ni₃S₂ ending in Ni, Ni at 0.7 Å, S₂ at 1.4 Å, Ni at 2.1 Å, which ranks 0.60 J/m² behind: contact potential +1.80 eV and work of separation 1.88 J/m², with a bare work function of 5.09 eV for Ni₃S₂ and Ni–Pd nearest across (its joined cell's furthest atom, of Ni, moved 1.93 Å; less sure, for a rearranged joined cell and a rearranged bare slab)", "in the same DFT with Ni₃S₂ ending in S, Ni at 0.7 Å, Ni at 1.4 Å, Ni at 2.1 Å (the cut goes through a plane of S₂, and leaves it partly filled, with S), which ranks 0.73 J/m² behind: contact potential +1.76 eV and work of separation 1.95 J/m², with a bare work function of 5.05 eV for Ni₃S₂ and S–Pd nearest across (its joined cell's furthest atom, of Yb, moved 1.76 Å; less sure, for a rearranged joined cell and the start of a reaction or of mixing)"], "bonding": "shortest distance across 2.39 Å (S–Pd, the film's atom first); contacts within 1.17 times their covalent radii and 0.7 Å of both atoms' shortest: S–Pd 4.1 per nm² at 2.39–2.79 Å, Ni–Pd 6.2 per nm² at 2.63–2.99 Å, S–Yb 16.4 per nm² at 2.63–3.32 Å, Ni–Yb 12.3 per nm² at 2.96–3.28 Å", "structure": {"cell_A": [[3.39, 4.794, 0.0], [-6.78, 4.794, 0.0], [0.0, 0.0, 38.4]], "symbols": "Yb Pd Yb Pd Yb Pd Yb Pd Yb Pd Yb Pd Yb Pd Yb Pd Yb Pd Yb Pd Yb Pd Yb Pd Yb Pd Yb Pd Yb Pd Ni Ni S S Ni Ni Ni S S Ni Ni Ni S S Ni Ni Ni S S Ni Ni Ni S S Ni Ni Ni S S Ni Ni Ni S S Ni Ni Ni S S Ni Ni Ni S S Ni Ni Ni S S Ni", "substrate_atoms": 30, "positions_from_the_learned_potential_A": [[-3.39, 4.8, 7.07], [-1.7, 7.19, 7.51], [-3.39, 7.19, 9.8], [-1.7, 4.8, 9.6], [-3.39, 4.79, 12.27], [-1.69, 7.19, 12.27], [-3.47, 7.04, 14.77], [-1.62, 4.82, 14.81], [-3.41, 4.76, 17.57], [-1.41, 6.88, 16.89], [3.39, 4.8, 7.07], [1.69, 2.4, 7.51], [-0.0, 2.4, 9.8], [-5.09, 4.8, 9.6], [0.0, 0.0, 12.27], [1.69, 2.4, 12.27], [-0.01, 2.33, 14.72], [-5.24, 4.67, 15.03], [-3.47, 8.75, 17.66], [1.19, 1.79, 17.24], [-0.0, 4.8, 7.07], [-1.7, 2.4, 7.51], [-3.39, 2.4, 9.8], [1.69, 4.8, 9.6], [-0.0, 4.79, 12.27], [-1.69, 2.4, 12.27], [-3.33, 2.45, 14.66], [1.72, 4.74, 14.92], [-0.03, 4.44, 17.39], [-1.7, 1.95, 17.04], [-3.76, 8.52, 30.68], [0.81, 2.74, 30.53], [1.08, 4.62, 31.33], [-5.87, 5.47, 30.64], [-1.24, 1.32, 30.03], [-4.34, 6.17, 29.2], [-6.4, 4.87, 28.5], [-0.86, 1.92, 27.86], [-4.19, 7.87, 27.83], [0.48, 3.64, 27.18], [-2.47, 8.43, 26.46], [-4.6, 7.22, 25.76], [0.92, 4.23, 25.09], [-5.83, 5.41, 25.07], [-1.17, 1.2, 24.4], [-4.12, 5.98, 23.7], [-6.24, 4.75, 22.98], [-0.67, 1.79, 22.33], [-4.04, 7.71, 22.28], [0.62, 3.49, 21.57], [-2.26, 8.27, 20.92], [-4.46, 7.16, 20.1], [1.44, 4.41, 19.69], [-5.35, 5.21, 19.56], [-0.37, 1.54, 19.48], [-0.37, 6.12, 30.68], [-2.58, 5.13, 30.53], [-2.31, 7.02, 31.33], [-2.48, 3.07, 30.64], [-4.63, 3.72, 30.03], [-0.95, 3.77, 29.2], [-3.01, 2.48, 28.5], [-4.25, 4.32, 27.86], [-0.8, 5.47, 27.83], [-2.91, 6.03, 27.18], [0.92, 6.03, 26.46], [-1.21, 4.83, 25.76], [-2.47, 6.63, 25.09], [-2.44, 3.01, 25.07], [-4.56, 3.59, 24.4], [-0.71, 3.59, 23.68], [-2.87, 2.41, 23.02], [-4.08, 4.17, 22.34], [-0.65, 5.36, 22.3], [-2.79, 5.92, 21.64], [1.05, 6.04, 21.03], [-1.02, 4.83, 20.18], [-2.36, 6.51, 19.53], [-1.83, 3.06, 19.21], [-0.43, 7.22, 19.28]], "relaxed_positions_A": [[-3.39, 4.8, 7.07], [-1.7, 7.19, 7.51], [-3.39, 7.19, 9.8], [-1.7, 4.8, 9.6], [-3.39, 4.79, 12.27], [-1.69, 7.19, 12.27], [-3.51, 7.08, 14.76], [-1.67, 4.87, 14.75], [-3.52, 4.85, 17.65], [-1.55, 7.03, 16.87], [3.39, 4.8, 7.07], [1.69, 2.4, 7.51], [-0.0, 2.4, 9.8], [-5.09, 4.8, 9.6], [0.0, 0.0, 12.27], [1.69, 2.4, 12.27], [-0.05, 2.36, 14.62], [-5.26, 4.69, 14.98], [-3.59, 8.94, 17.68], [1.22, 1.96, 17.01], [-0.0, 4.8, 7.07], [-1.7, 2.4, 7.51], [-3.39, 2.4, 9.8], [1.69, 4.8, 9.6], [0.0, 4.79, 12.27], [-1.69, 2.4, 12.27], [-3.37, 2.5, 14.68], [1.68, 4.73, 14.84], [-0.16, 4.54, 17.26], [-1.67, 1.85, 16.91], [-3.65, 8.42, 30.61], [0.91, 2.63, 30.46], [1.18, 4.52, 31.27], [-5.77, 5.36, 30.57], [-1.13, 1.21, 29.96], [-4.24, 6.06, 29.13], [-6.29, 4.77, 28.44], [-0.76, 1.82, 27.8], [-4.08, 7.77, 27.77], [0.58, 3.53, 27.12], [-2.37, 8.33, 26.4], [-4.5, 7.12, 25.7], [1.02, 4.13, 25.03], [-5.72, 5.3, 25.01], [-1.06, 1.09, 24.34], [-4.03, 5.89, 23.62], [-6.16, 4.67, 22.92], [-0.62, 1.7, 22.25], [-3.94, 7.66, 22.26], [0.69, 3.42, 21.58], [-2.17, 8.25, 20.85], [-4.36, 7.1, 20.13], [1.21, 4.14, 19.57], [-5.45, 5.23, 19.52], [-0.09, 2.1, 19.44], [-0.26, 6.02, 30.61], [-2.48, 5.03, 30.46], [-2.21, 6.92, 31.27], [-2.38, 2.97, 30.57], [-4.52, 3.61, 29.96], [-0.85, 3.66, 29.13], [-2.9, 2.37, 28.44], [-4.15, 4.21, 27.8], [-0.69, 5.37, 27.77], [-2.81, 5.93, 27.12], [1.02, 5.93, 26.4], [-1.11, 4.72, 25.7], [-2.37, 6.52, 25.03], [-2.33, 2.91, 25.01], [-4.45, 3.49, 24.34], [-0.63, 3.5, 23.63], [-2.77, 2.3, 22.92], [-3.97, 4.09, 22.26], [-0.54, 5.27, 22.25], [-2.66, 5.86, 21.6], [1.2, 5.9, 20.84], [-0.94, 4.76, 20.11], [-2.35, 6.45, 19.49], [-1.9, 3.09, 18.94], [-0.42, 7.14, 19.24]], "largest_force_eV_per_A": 0.052}, "notes_on_the_results": {"warnings": ["The joined cell has rearranged, moving an atom of Ni in Ni₃S₂ by 1.5 Å, and another search could end elsewhere.", "Alone, the slab of Ni₃S₂ has rearranged, moving an atom of Ni by 1.4 Å. Its bare levels are that slab's, and the work is measured against it."]}, "run_times": ["structure search with the learned potential PET-MAD and D3 (80 atoms): 216 s on 16 vCPUs (AMD EPYC).", "r²SCAN+rVV10 relaxation of a slab in our DFT code, 4 runs (30 to 80 atoms): 180 to 1,431 s each on 16 vCPUs (AMD EPYC).", "r²SCAN+rVV10 single point of a slab in our DFT code, 4 runs (30 to 80 atoms): 190 to 1,777 s each on 16 vCPUs (AMD EPYC).", "r²SCAN+rVV10 relaxation of a slab in our DFT code, 3 runs (50 atoms): 62 to 107 s each on 16 vCPUs (AMD EPYC).", "r²SCAN+rVV10 single point of a slab in our DFT code, 3 runs (50 atoms): 40 to 68 s each on 16 vCPUs (AMD EPYC, Intel Xeon)."]}